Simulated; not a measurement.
{"formula": "LiGe", "space_group": "I4_1/amd", "property": "Bader charges", "method": {"name": "r²SCAN, with Bader's analysis of the density", "program": "our DFT code", "known_error": "In our tests on over 100 crystals, our DFT code's and VASP's mean charges of an element differed by 0.01 e in the median, and by about 0.3 e at most, in perchlorates, where our DFT code's match a calculation with all the electrons."}, "notes": ["Sites are numbered by element in the order of the structure's list, and are given only where an element's atoms differ by 0.05 e or more.", "A Bader charge is not an oxidation state: in a salt it's usually smaller, and in an alloy it also counts how the atoms share the space.", "Our own script averages the atoms' charges, and gives any maximum of the density on a bond between two like atoms of a non-metal or metalloid to those atoms.", "Electrons between the atoms, as in an electride, count as an atom's unless the density has a maximum there.", "The remaining notes are on the crystal's structure and ground state.", "A real form can lie above another if it is made at high pressure or temperature. DFT can also misrank two forms, as r²SCAN puts rutile above anatase, and hcp Co above bcc."], "caution": "The crystal's structure or ground state is in some doubt; see the notes after the results.", "values": {"mean_charges_e": {"Li": 0.86, "Ge": -0.86}, "charges_of_unlike_sites_e": {"Ge1": -0.75, "Ge2": -0.91}, "mean_basin_volumes_Å3": {"Li": 3.6, "Ge": 27.8}}, "structure": {"origin_choice": 2, "cell": {"a": 4.029, "c": 23.198}, "sites": [["Li", "4a", 0, 0.75, 0.125], ["Li", "8e", 0, 0.25, 0.0373], ["Ge", "4b", 0, 0.25, 0.375], ["Ge", "8e", 0, 0.25, 0.2009]], "relaxed_in": "r²SCAN", "starting_structure": "a calculated one from the Materials Project"}, "ground_state": {"method": "r²SCAN", "program": "our DFT code", "energy_above_hull_meV_per_atom": 34, "magnetic_order": "none"}, "notes_on_the_results": {"notes": ["The remaining notes are on the crystal's structure and ground state.", "The crystal lies 34 meV per atom above another structure of this formula, a measured one (COD 4030886) in space group I4_1/a."]}, "run_times": {"this_property": ["Our DFT code, r²SCAN single point with Bader charges (12 atoms, 576 k-points): 16 s on 4 vCPUs (AMD EPYC)."]}}